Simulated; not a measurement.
{"formula": "SnGe2Se6", "space_group": "C2/c", "property": "effective masses", "method": {"name": "r²SCAN+rVV10 without spin–orbit coupling or phonons, as the bare bands' conductivity masses, averaged over each edge's carriers at 300 K", "program": "The DFT code and BoltzTraP2 26.3.1", "known_error": "In our tests against HSE06 with spin–orbit coupling, r²SCAN's mean masses were 8% off for the electrons of 12 semiconductors and 13% off for the holes of nine, which were mostly too light."}, "notes": ["A carrier's mass is the harmonic mean over directions.", "The distance to the next band is the least at one k-point, among the states within 0.1 eV of the edge.", "Spin–orbit coupling on its heavy atoms can change the masses markedly.", "The remaining notes are on the crystal's structure and ground state.", "The gap in r²SCAN+rVV10 is typically 20 to 30% too narrow, by our tests."], "structure": {"cell": {"a": 13.414, "b": 13.425, "c": 6.184, "beta": 114.93}, "sites": [["Sn", "4e", 0, 0.1939, 0.25], ["Ge", "8f", 0.2062, 0.4188, 0.327], ["Se", "8f", 0.1072, 0.0795, 0.608], ["Se", "8f", 0.1263, 0.2763, 0.0908], ["Se", "8f", 0.1415, 0.4266, 0.6256]], "relaxed_in": "r²SCAN+rVV10", "starting_structure": "a calculated one from the Alexandria database"}, "values": {"electron_mass_mₑ": 0.4, "electron_masses_by_direction_mₑ": {"at 8° from the normal to the bc plane": 0.32, "along b": 0.44, "at 8° from c": 0.49}, "electron_density_of_states_mass_mₑ": 0.37, "effective_density_of_conduction_states_at_300_K_per_cm3": 5.7e+18, "conduction_bottom_at": "Γ", "distance_to_the_next_conduction_band_eV": 0.23, "hole_mass_mₑ": 1.2, "hole_masses_by_direction_mₑ": {"at 18° from the normal to the bc plane": 0.88, "along b": 1.1, "at 18° from c": 1.8}, "hole_density_of_states_mass_mₑ": 2.0, "effective_density_of_valence_states_at_300_K_per_cm3": 6.9e+19, "valence_top_at": "Γ", "distance_to_the_next_valence_band_eV": 0.01}, "ground_state": {"method": "r²SCAN+rVV10", "program": "dft", "energy_above_hull_meV_per_atom": 59, "magnetic_order": "none"}, "run_times": {"this_property": ["r²SCAN+rVV10 single point with band energies, 6 runs (18 atoms, 24 k-points): from 17 s (bands at 36 k-points) to 59 s (bands at 320 k-points) on 16 vCPUs (AMD EPYC), summing to 4.5 min.", "BoltzTraP2, band interpolation and Boltzmann transport (18 atoms, 7 bands, 601 irreducible k-points): 23 s on 4 vCPUs (AMD EPYC).", "Together these used 74 vCPU-minutes."]}}